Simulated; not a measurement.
{"formula": "Li3SbS4", "space_group": "Pmn2_1", "property": "electric field gradients and quadrupole couplings", "method": {"name": "r²SCAN", "program": "dft", "known_error": "In our tests on 74 crystals, 83 quadrupole couplings of various elements lay typically 10% from the measured ones, and within 25% four times in five, though small ones can be far off."}, "notes": ["The gradients are for atoms at rest. Vzz is the tensor's principal value of largest size. A coupling is the size of eQVzz/h, for the isotope's tabulated quadrupole moment Q (Stone, IAEA, INDC(NDS)-0833, 2021). A site's number counts its element's sites in the structure's order.", "Spin–orbit coupling is left out, which can move the gradients at and beside Sb. In our tests it moved some heavy elements' by next to nothing, and Bi's in Bi₂Se₃ by over half.", "The remaining notes are on the crystal's structure and ground state.", "The gap in r²SCAN is typically 20 to 30% too narrow, by our tests."], "structure": {"cell": {"a": 7.972, "b": 6.857, "c": 6.423}, "sites": [["Li", "2a", 0, 0.155, 0], ["Li", "4b", 0.2463, 0.3265, 0.4953], ["Sb", "2a", 0, 0.828, 0.4925], ["S", "2a", 0, 0.1496, 0.6155], ["S", "2a", 0, 0.8199, 0.1269], ["S", "4b", 0.2407, 0.6669, 0.6135]], "relaxed_in": "r²SCAN", "starting_structure": "a calculated one from the Materials Project"}, "values": {"sites": {"Li1": {"Vzz_1e21_V_per_m2": 0.044, "asymmetry": 0.43, "isotope": "7Li", "quadrupole_coupling_size_MHz": 0.043, "highest_NQR_line_MHz": 0.022}, "Li2": {"Vzz_1e21_V_per_m2": -0.028, "asymmetry": 0.42, "isotope": "7Li", "quadrupole_coupling_size_MHz": 0.027, "highest_NQR_line_MHz": 0.014}, "Sb": {"Vzz_1e21_V_per_m2": 0.77, "asymmetry": 0.15, "Vzz_axis": "at 59° to its shortest bond (to S)", "isotope": "121Sb", "quadrupole_coupling_size_MHz": 10.2, "highest_NQR_line_MHz": 3.03}, "S1": {"Vzz_1e21_V_per_m2": 20.4, "asymmetry": 0.08, "isotope": "33S", "quadrupole_coupling_size_MHz": 34.2, "highest_NQR_line_MHz": 17.1}, "S2": {"Vzz_1e21_V_per_m2": 20.4, "asymmetry": 0.05, "isotope": "33S", "quadrupole_coupling_size_MHz": 34.2, "highest_NQR_line_MHz": 17.1}, "S3": {"Vzz_1e21_V_per_m2": 20.2, "asymmetry": 0.02, "isotope": "33S", "quadrupole_coupling_size_MHz": 33.8, "highest_NQR_line_MHz": 16.9}}}, "ground_state": {"method": "r²SCAN", "program": "dft", "energy_above_hull_meV_per_atom": 0, "magnetic_order": "none"}, "notes_on_the_results": {"notes": ["Among the atoms of Sb, Vzz lies along 2 different directions.", "By Löwdin's projections, Sb's p orbital along the axis of Vzz holds 0.81 electrons, and the two across it 0.81 each on average. These counts move charge from anions to cations, so they compare only between sites with like neighbours, and to about 0.03 electron. In our tests an imbalance of under 0.2 electron followed the gradient poorly."]}, "run_times": {"this_property": ["r²SCAN single point with electric field gradients (16 atoms, 120 k-points): 27 s on 4 vCPUs (Intel Xeon).", "r²SCAN single point (16 atoms, 120 k-points): 42 s on 4 vCPUs (Intel Xeon).", "Together these used 4.6 vCPU-minutes."]}}